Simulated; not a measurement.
{"formula": "Mn3N2", "space_group": "I4/mmm", "property": "surface energy and work function", "of": {"face": "(1 1 0)", "termination": "Mn3N2, with Mn3N2 at 2.09 Å beneath it as cut"}, "method": {"name": "r²SCAN on a slab", "program": "dft", "known_error": "In our r²SCAN tests on four faces of Fe and Ni, work functions were 0.25 to 1.0 eV too low, and Fe's mean surface energy matched measurement; other magnets' are untested."}, "notes": ["The slab was started in the crystal's magnetic order, and no other was tried at the face.", "The surface stress is rough: in our test on one face of a metal, it went from 0.8 to 1.9 N/m with the mesh and the thickness.", "The moments are sizes, for each element's outermost atoms, however deep those lie. Each is within a sphere whose radius is about 0.4 of its atom's shortest bond, so a change in that bond at the face changes the value by that alone.", "The cut breaks 47.5 Mn–Mn (2.90 to 2.96 Å) and 15.8 Mn–N (2.10 Å) bonds per nm², for the two new faces together.", "The slab is bare and stoichiometric. A learned potential (PET-OMat) chose its cut and starting positions, from which r²SCAN relaxed it. A reconstruction may have been missed, and no other thickness was tried.", "The remaining notes are on the crystal's structure and ground state.", "r²SCAN can give a metal moments that are too large, or that the real one lacks, and can choose the wrong order.", "r²SCAN's large moments on Mn made several metals' volumes over 5% too large in our tests."], "structure": {"cell": {"a": 2.961, "c": 12.063}, "sites": [["Mn", "2a", 0, 0, 0], ["Mn", "4e", 0, 0, 0.3336], ["N", "4e", 0, 0, 0.1603]], "relaxed_in": "r²SCAN", "starting_structure": "a calculated one from the Materials Project", "slab": {"atoms": 60, "thickness_A": 12.6, "surface_cell": {"a": 4.19, "b": 12.06, "gamma": 90.0}}}, "values": {"surface_energy_J_per_m2": 1.01, "work_function_eV": 3.54, "tensile_surface_stress_averaged_over_directions_N_per_m": 2.4, "outer_atoms_move_out_from_slab_middle_A": {"Mn": 0.01, "N": -0.03}, "moment_within_spheres_of_topmost_atoms_μB": {"Mn": 3.49}, "their_moment_within_spheres_in_the_crystal_μB": {"Mn": 3.3}}, "ground_state": {"method": "r²SCAN", "program": "dft", "energy_above_hull_meV_per_atom": 0, "magnetic_order": "antiferromagnetic"}, "run_times": {"this_property": ["The learned potential PET-OMat, first guess at the structure, which DFT may not use (10 atoms): 6 s on 4 vCPUs (AMD EPYC).", "The learned potential PET-OMat, screening and relaxations of candidate slabs, 3 runs (at most 96 atoms): from 33 s (1 face) to 2.2 min (12 faces) on 16 vCPUs (AMD EPYC), summing to 3.4 min.", "r²SCAN relaxation in a fixed cell, 3 runs (spin-polarised, cell with vacuum): from 34 s (10 atoms, 169 k-points, 5 steps) to 33 min (60 atoms, 27 k-points, 7 steps) on 16 vCPUs, summing to 46 min.", "r²SCAN single point (10 atoms, 361 k-points, spin-polarised, cell with vacuum): 87 s on 4 vCPUs (AMD EPYC).", "r²SCAN single point, 5 runs (spin-polarised): from 19 s (10 atoms, 2,166 k-points) to 11 min (60 atoms, 65 k-points, cell with vacuum) on 16 vCPUs (AMD EPYC), summing to 21 min.", "Together these used 19 vCPU-hours.", "These runs were for 3 cuts of its faces together."]}}